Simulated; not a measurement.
{"material": "amorphous As₄₅Te₃₂Se₂₃", "family": "infrared chalcogenide glasses", "design": {"base": "As", "second": "Se", "second_percent": 23, "third": "Te", "third_percent": 32, "fourth": null, "fourth_percent": 0}, "nominal_atomic_percent": {"As": 45.0, "Se": 23.0, "Te": 32.0}, "method": "One cell of this glass, which learned potentials quenched from the melt and DFT then relaxed. One cell's values scatter about the glass's. The melts were cooled under a load, which was chosen to bring six trial glasses near their measured densities. So fast a quench leaves more disorder than a real glass has, and the composition may really crystallise or unmix. VASP then calculated the cells in r²SCAN+rVV10 at one k-point, without spin. A cell counts as relaxed if no force is over 0.15 eV/Å. A learned potential proposes how the ions follow a strain or a field, and directions in which it slides are pinned. That can leave one cell's modulus a fifth too high. The moduli are Voigt's averages, an upper bound. Neighbours are counted within 0.4 Å of the sum of their covalent radii but not across four-membered rings, and their means are over the atoms. The mean bond length averages each kind of bond's median. The formation energy is from the elements' crystals and molecules, whose runs had their own cutoff and k-meshes, with no correction. The electrons' responses are plain r²SCAN's. The spectrum is of independent electrons on a finer mesh, with the empty bands raised by HSE06's shift. Tauc's line is fitted where α is 100,000 to 400,000 per cm. The index is at 1550 nm, from that spectrum alone. The index leaves out the defects' absorption, below the Tauc gap or under 0.25 eV in r²SCAN. A nearly gapless cell's index can be a fifth from the others'.", "check_against_measurements": {"summary": "Against measurements on chalcogenide films and glasses, this method's mean error, and its root-mean-square error in a change, were: density 3% low and 4% (32 cases, and 1 with no value); Young's modulus 14% low and 20% (32 cases); index 7% high and 11% (18 cases); dielectric constant κ 4% high and 24% (8 cases, and 2 with no value); Tauc gap 22% low and 29% (27 cases). Over amorphous materials of all sorts, they were 1% high and 2% for 50 bond lengths, and 1% high and 13% for 53 coordination numbers. Between like materials the Tauc gap did no better than predicting no change. There were too few cases to judge dielectric constant κ. No formation energy or thermal conductivity was compared.", "properties": {"density": {"bar": "met", "least_change_taken_as_resolved": "10%"}, "Young's modulus": {"bar": "missed, with an error in a change of 20%, against a bar of 13% and 44% for predicting no change", "least_change_taken_as_resolved": "22%"}, "refractive index": {"bar": "missed, with an error in a change of 11%, against a bar of 3.5% and 22% for predicting no change", "least_change_taken_as_resolved": "13%"}, "mean bond length": {"bar": "missed, with an error in a change of 2.7% among films, against a bar of 2% and 22% for predicting no change", "least_change_taken_as_resolved": "4%"}, "mean coordination number": {"bar": "missed, with an error in a change of 13% (15% among films), against a bar of 10% and 69% for predicting no change", "least_change_taken_as_resolved": "17%"}}, "failed": {"Tauc gap, between like materials": "an error in a change of 29%, against a bar of 9% and 24% for predicting no change"}}, "atoms_in_the_cell": {"As": 44, "Se": 23, "Te": 31}, "density_g_per_cm3": 5.014, "youngs_modulus_gpa": 19.368, "mean_coordination": 2.49, "mean_bond_length_angstrom": 2.556, "formation_energy_ev_per_atom": 0.054, "static_dielectric_constant": 16.193, "refractive_index": 3.578, "tauc_gap_ev": 0.922, "bulk_modulus_gpa": 16.2, "shear_modulus_gpa": 7.445, "electronic_dielectric_constant": 11.504, "hse06_gap_between_levels_at_gamma_ev": 1.225, "failures": [], "structure_from_the_learned_potential": {"cubic_cell_side_angstrom": 14.373, "positions_angstrom": {"As": [[7.347, 9.557, 3.561], [3.978, 3.253, 9.694], [9.346, 13.35, 12.879], [0.942, 10.377, 8.524], [10.551, 4.977, 10.789], [13.76, 4.281, 5.482], [14.347, 8.992, 4.869], [9.91, 11.534, 9.989], [7.917, 5.817, 3.557], [9.188, 5.672, 14.32], [7.424, 5.018, 8.607], [13.396, 0.395, 12.82], [1.077, 9.577, 13.435], [12.624, 7.063, 14.257], [3.413, 0.98, 3.778], [7.755, 10.463, 9.587], [11.753, 1.325, 11.218], [13.677, 1.513, 9.622], [11.762, 10.363, 2.952], [1.095, 5.823, 13.073], [14.346, 3.917, 9.717], [13.525, 1.844, 5.903], [4.22, 4.76, 12.89], [1.896, 2.553, 0.362], [7.818, 8.573, 6.913], [7.021, 7.648, 2.036], [14.29, 2.946, 1.874], [5.296, 12.878, 6.17], [3.92, 8.13, 13.447], [13.677, 13.226, 1.619], [9.051, 8.292, 4.801], [0.374, 7.942, 8.261], [10.887, 9.903, 5.276], [11.492, 5.018, 0.728], [2.966, 10.389, 7.166], [3.76, 12.653, 1.346], [2.574, 13.023, 3.535], [11.741, 3.943, 4.03], [4.484, 7.19, 8.35], [9.782, 10.966, 12.375], [11.405, 3.39, 12.565], [9.279, 13.429, 2.151], [12.055, 1.975, 7.867], [2.38, 11.255, 12.181]], "Se": [[12.343, 12.635, 3.56], [11.574, 6.069, 2.915], [5.738, 6.534, 13.552], [3.396, 4.402, 0.8], [11.976, 0.024, 0.342], [0.798, 3.402, 12.778], [0.299, 6.254, 0.917], [12.323, 7.978, 5.665], [0.291, 0.673, 2.849], [9.216, 7.805, 1.075], [1.057, 4.017, 3.643], [1.411, 7.545, 6.127], [9.838, 6.776, 12.271], [4.556, 11.762, 4.166], [3.275, 12.725, 7.517], [5.955, 3.15, 12.514], [8.158, 13.275, 4.168], [8.534, 3.758, 10.324], [9.335, 2.468, 13.404], [8.072, 10.905, 7.11], [13.372, 6.477, 12.035], [5.06, 0.783, 5.524], [5.982, 6.39, 10.037]], "Te": [[8.82, 1.512, 4.966], [13.258, 12.467, 11.429], [2.214, 6.681, 9.714], [4.527, 9.655, 9.164], [1.546, 1.287, 6.794], [2.129, 13.363, 13.733], [14.214, 11.236, 6.321], [9.836, 4.221, 5.794], [11.355, 13.779, 7.596], [3.712, 8.261, 1.704], [8.124, 0.094, 10.818], [7.711, 9.411, 12.46], [4.944, 10.532, 12.907], [8.799, 0.372, 7.553], [2.004, 3.842, 7.885], [6.252, 12.585, 10.131], [5.886, 2.964, 7.911], [1.631, 10.104, 1.571], [11.434, 9.645, 9.048], [9.739, 7.55, 8.536], [5.812, 5.821, 5.134], [12.952, 10.519, 13.306], [4.357, 1.085, 12.834], [9.549, 10.863, 1.606], [5.185, 8.529, 4.945], [6.878, 3.752, 2.177], [7.397, 13.226, 0.222], [5.057, 0.632, 1.705], [12.631, 5.112, 8.228], [3.336, 0.801, 10.163], [9.264, 2.473, 1.722]]}}, "structure_relaxed_by_dft": {"cubic_cell_side_angstrom": 14.428, "positions_angstrom": {"As": [[7.283, 9.444, 3.789], [4.284, 3.287, 10.285], [9.165, 13.504, 13.005], [0.97, 10.303, 8.423], [10.848, 5.045, 10.696], [13.581, 4.292, 5.38], [14.376, 8.792, 4.774], [9.977, 11.87, 10.031], [7.931, 5.708, 3.518], [9.193, 6.021, 14.16], [7.515, 5.054, 8.61], [13.483, 0.366, 12.758], [1.198, 9.685, 13.396], [12.764, 7.31, 14.281], [3.322, 1.039, 3.843], [7.868, 10.689, 9.491], [11.791, 1.188, 11.176], [13.657, 1.221, 9.5], [11.781, 10.295, 2.894], [1.134, 5.902, 13.023], [0.048, 3.553, 9.84], [13.199, 1.842, 5.768], [4.213, 4.966, 13.061], [1.935, 2.642, 0.483], [8.029, 8.48, 7.003], [6.792, 7.592, 2.251], [14.27, 3.036, 1.885], [5.29, 12.992, 6.206], [3.862, 8.161, 13.946], [13.722, 13.261, 1.577], [9.18, 8.213, 4.838], [0.459, 7.835, 8.181], [10.995, 9.898, 5.267], [11.501, 5.294, 0.537], [3.146, 10.338, 7.311], [3.763, 12.68, 1.509], [2.491, 13.103, 3.636], [11.665, 3.996, 3.848], [4.614, 7.219, 8.55], [9.91, 11.217, 12.395], [11.7, 3.362, 12.374], [9.207, 13.423, 2.205], [11.905, 1.863, 7.882], [2.609, 11.408, 12.215]], "Se": [[12.328, 12.598, 3.461], [11.673, 6.178, 2.781], [5.772, 6.692, 13.764], [3.533, 4.439, 0.91], [12.019, 14.261, 0.166], [1.028, 3.406, 12.812], [0.356, 6.332, 0.825], [12.36, 7.916, 5.762], [0.174, 0.733, 2.832], [9.011, 7.793, 1.309], [0.92, 4.086, 3.726], [1.482, 7.449, 6.035], [9.973, 7.562, 12.384], [4.519, 11.863, 4.228], [3.281, 12.711, 7.573], [5.82, 3.265, 12.295], [8.065, 13.389, 4.214], [8.916, 3.721, 10.056], [9.414, 2.859, 13.114], [8.123, 10.871, 7.063], [13.481, 6.662, 12.036], [4.853, 0.873, 5.687], [6.127, 6.341, 10.201]], "Te": [[8.623, 1.665, 4.837], [13.588, 12.535, 11.279], [2.232, 6.504, 9.628], [4.476, 9.656, 9.507], [1.138, 1.139, 6.646], [2.184, 13.473, 13.884], [14.402, 11.103, 6.134], [9.883, 4.26, 5.758], [11.194, 13.792, 7.33], [3.755, 8.539, 2.158], [7.909, 0.16, 10.968], [8.075, 9.318, 12.518], [4.872, 10.503, 13.255], [8.71, 0.552, 7.35], [1.83, 3.56, 7.863], [6.187, 12.671, 10.016], [5.972, 2.906, 8.309], [1.521, 10.261, 1.507], [11.542, 9.966, 9.053], [9.947, 7.773, 8.731], [5.965, 5.474, 5.28], [13.147, 10.664, 13.206], [4.292, 0.873, 13.16], [9.438, 10.853, 1.721], [5.255, 8.175, 5.137], [7.116, 3.744, 1.869], [7.293, 13.041, 0.307], [5.116, 0.585, 1.887], [12.581, 4.943, 8.662], [3.389, 0.819, 10.427], [9.491, 2.45, 1.277]]}}, "run_times": ["melt and quench on a learned NEP in LAMMPS, and an anneal on PET-MAD-S 1.6, 6 runs (98 to 102 atoms): 1,203 to 1,351 s each on 4 vCPUs (AMD EPYC).", "r²SCAN+rVV10 relaxation in VASP, 6 runs (98 to 102 atoms): 671 to 2,013 s each on 16 vCPUs (AMD EPYC).", "r²SCAN response to a field in VASP, 3 runs (98 to 102 atoms): 2,741 to 3,419 s each on 16 vCPUs (AMD EPYC).", "r²SCAN+rVV10 force constants in VASP, 3 runs (98 to 102 atoms): 810 to 1,864 s each on 16 vCPUs (AMD EPYC).", "r²SCAN+rVV10 elastic constants in VASP, 5 runs (98 to 102 atoms): 997 to 1,926 s each on 16 vCPUs (AMD EPYC).", "HSE06 levels in VASP, 4 runs (98 to 102 atoms): 201 to 354 s each on 16 vCPUs (AMD EPYC).", "r²SCAN optical spectrum in VASP, 4 runs (98 to 102 atoms): 667 to 798 s each on 16 vCPUs (AMD EPYC).", "r²SCAN response to a field in VASP, with no result: 131 s on 16 vCPUs (AMD EPYC).", "r²SCAN+rVV10 elastic constants in VASP, with no result: 325 s on 16 vCPUs (AMD EPYC)."]}